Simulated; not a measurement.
{"formula": "RaIn2Po4", "space_group": "I422", "property": "Bader charges", "method": {"name": "r²SCAN+rVV10, with Bader's analysis of the density", "program": "our DFT code", "known_error": "In our tests on over 100 crystals, our DFT code's and VASP's mean charges of an element differed by 0.01 e in the median, and by about 0.3 e at most, in perchlorates, where our DFT code's match a calculation with all the electrons."}, "notes": ["A Bader charge is not an oxidation state: in a salt it's usually smaller, and in an alloy it also counts how the atoms share the space.", "Our own script averages the atoms' charges, and gives any maximum of the density on a bond between two like atoms of a non-metal or metalloid to those atoms.", "The values leave out spin–orbit coupling.", "The remaining notes are on the crystal's structure and ground state.", "Nearly all the compounds of Po and Ra from which the hull is built are copies of like elements' compounds, so a missing competing phase is likelier than usual.", "Without spin–orbit coupling, the gap in r²SCAN+rVV10 of a compound of Pb, Bi or Po can be far wider than the real one, as it is in PbTe and Bi₂Te₃.", "With spin–orbit coupling a gap in r²SCAN+rVV10 is usually too narrow, so it needn't be nearer the real one than the gap without."], "caution": "The crystal's structure or ground state is in some doubt; see the notes after the results.", "structure": {"cell": {"a": 8.917, "c": 7.254}, "sites": [["Ra", "2a", 0, 0, 0], ["In", "4c", 0, 0.5, 0], ["Po", "8j", 0.3193, 0.8193, 0.25]], "relaxed_in": "r²SCAN+rVV10", "starting_structure": "a guess, made by putting other elements into another crystal's structure, with its cell estimated from like compounds, by learned potentials and a fit to DFT's volumes"}, "values": {"mean_charges_e": {"Ra": 1.43, "In": 0.65, "Po": -0.68}, "mean_basin_volumes_Å3": {"Ra": 34.3, "In": 24.6, "Po": 49.7}}, "ground_state": {"method": "r²SCAN+rVV10", "program": "our DFT code", "energy_above_hull_meV_per_atom": 9, "magnetic_order": "none"}, "notes_on_the_results": {"notes": ["The basins leave out 2% of the cell, where the density is under 0.001 electrons per bohr³.", "The remaining notes are on the crystal's structure and ground state.", "The crystal lies 9 meV per atom above another structure of this formula, one built by analogy with a form of BaAl₂Te₄, in space group P4/nbm."]}, "run_times": {"this_property": ["Our DFT code, r²SCAN+rVV10 single point with Bader charges (7 atoms, 5×5×5 k-mesh): 42 s on 4 vCPUs (Intel Xeon)."]}}